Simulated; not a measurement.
{"formula": "HgTe", "space_group": "F-43m", "property": "the optical frequencies, with the atoms that move in each", "method": {"name": "lattice dynamics at Γ, starting from the crystal as relaxed in PBE0", "program": "our DFT code", "run_in": "PBE0", "as_run": ["Our DFT code calculated the vibrations at Γ by perturbation theory in PBE0, for the relaxed crystal."], "in_general": "The harmonic frequencies at the zone centre of the primitive cell are calculated in the ground state's own method and magnetic order, for a metal or an insulator. They leave out the longitudinal shift, anharmonicity and the rest of the zone, so they can't show that a crystal is stable. Against 15 or more crystals' measurements, r²SCAN's and HSE06's highest frequency was typically 2 or 3% off, more if soft. Our DFT code gives the force constants, or VASP the forces on displaced atoms, from which our own scripts take them. The scripts impose the crystal's symmetry and the acoustic sum rule, and find the modes."}, "notes": ["Our DFT code calculated the vibrations at Γ by perturbation theory in PBE0, for the relaxed crystal."], "values": {"lowest_optical_vibration_at_Γ_in_cm⁻¹": 100, "highest_vibration_at_Γ_without_the_longitudinal_shift_in_cm⁻¹": 100}, "structure": {"cell": {"a": 6.557}, "sites": [["Hg", "4a", 0, 0, 0], ["Te", "4c", 0.25, 0.25, 0.25]], "relaxed_in": "PBE0", "starting_structure": "a measured one from the Crystallography Open Database"}, "notes_on_the_results": {"notes": ["Optical vibrations at Γ in cm⁻¹: 100 (×3). Its kinetic energy is 61% Te and 39% Hg.", "Each element's frequency in cm⁻¹, if one of its atoms moved in every primitive cell, all in step, with the other atoms held, as a root mean square over sites and directions: Hg 62 and Te 78. The root mean square of all the frequencies at Γ, with the three acoustic ones as zero, is 71 cm⁻¹."]}, "run_times": {"this_calculation": ["Our DFT code, PBE0 DFPT Γ-point phonons with their ground state (2 atoms, 8×8×8 k-mesh): 2.3 min on 32 vCPUs (Intel Xeon)."]}}